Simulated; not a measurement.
{"formula": "Ga4SnO7", "space_group": "Pmn2_1", "property": "point defect", "of": {"defect": "F on O's site", "site": ["O", "4b", 0.1425, 0.1784, 0.651]}, "method": {"name": "r²SCAN supercell at one k-point, searched from several starting structures in PBEsol, corrected for its size, and set against HSE06's band edges", "program": "VASP 6.6.1, with our DFT code for the band edges and the permittivity, and pydefect 0.10.1 for the correction"}, "notes": ["The remaining notes are on the crystal's structure and ground state.", "The gap in r²SCAN is typically 20 to 30% too narrow, by our tests."], "caution": "Some of these results are doubtful; see the notes after them.", "structure": {"cell": {"a": 12.953, "b": 5.329, "c": 5.065}, "sites": [["Ga", "4b", 0.1195, 0.1704, 0], ["Ga", "4b", 0.2441, 0.681, 0.0185], ["Sn", "2a", 0, 0.6689, 0.3467], ["O", "2a", 0, 0.329, 0.1061], ["O", "4b", 0.1188, 0.8344, 0.0965], ["O", "4b", 0.1425, 0.1784, 0.651], ["O", "4b", 0.2253, 0.3591, 0.1608]], "relaxed_in": "r²SCAN", "starting_structure": "a calculated one from the Alexandria database"}, "values": {"host_band_gap_eV": 3.9, "stable_charges": [1, -1], "transition_levels": [{"charges": "+1/-1", "above_valence_band_eV": 2.59, "below_conduction_band_eV": 1.31}], "formation_energy_with_fermi_level_at_valence_band_top_eV": {"+1": -1.79, "-1": 3.4}, "formation_energy_with_fermi_level_in_mid_gap_eV": 0.16, "growth_for_these_energies": {"favours_the_defect": "most", "chemical_potentials_from_elements_at_0_K_eV": {"F": -3.62, "O": -2.8}, "in_equilibrium_with": ["the phases into which the crystal would decompose, in its place", "elemental Sn", "solid SnO₂ from the Materials Project", "solid Sn₄OF₆ from the Materials Project"]}}, "ground_state": {"method": "r²SCAN", "program": "our DFT code", "energy_above_hull_meV_per_atom": 95, "magnetic_order": "none"}, "notes_on_the_results": {"notes": ["Charges from +1 to −1 were calculated, in a supercell of 96 atoms whose images lie 10.7 Å apart. There, at one mean-value k-point, away from Γ, VASP relaxed 14 defect structures with PBEsol, and then, with r²SCAN, the best at each charge that the defect held. A relaxation stops, often at its first step in the second functional, once it is predicted to gain under 4 meV more in the first or 8 meV in the second, and that gain is counted. One that runs out of steps may have up to 50 meV left. The size correction (after Kumagai and Oba) uses a static permittivity of 6.7 to 10.3 by axis. Of three sites it is on the one that is lowest at a charge of +1, by 0.45 and 1.31 eV in PBEsol. Its other charges were started only there, and on another site its levels may differ. Of the four sites that O has, only three were calculated.", "Aligned by the mean electrostatic potential, HSE06's valence-band top lies 0.45 eV below r²SCAN's, and its conduction-band bottom 0.35 eV above r²SCAN's, whose gap is 3.09 eV with the supercell's settings. These values leave out spin–orbit coupling, which hardly changes the ground state's gap. Unless it is said below, a deep level stays put while those edges move, so its depth changes by that edge's shift.", "The level (+1/−1) takes more than one electron at once (negative U), and there the charge 0 lies 0.42 eV higher with its electron self-trapped (and its self-interaction taken out).", "At a charge of +1, it has 1 Ga at 1.83 Å, where O had 2 Ga at 1.79 Å (of which 1 Ga is now 2.30 Å away), and lies 0.6 Å off the site, and one Ga atom has moved 1.0 Å away from the defect's site. At a charge of −1, it has 2 Ga at 1.97 to 2.14 Å, where O had 2 Ga at 1.79 Å (of which 1 Ga is now 3.30 Å away), and lies 1.8 Å off the site.", "These energies put the crystal 95 meV per atom above its competing phases of other formulas, so it is taken as level with them, which narrows the chemical potentials' range or fixes them.", "The following capture's numbers are only for information, and aren't settled, since one of its two states is never stable. At a charge of 0 the defect can capture a hole from the valence-band top, which frees 3.01 eV. The atoms then move, by 8.8 amu^½ Å in mass-weighted distance, and give 1.74 eV to phonons, so the emission peaks at 1.28 eV. Of that relaxation, 0.30 eV is the correction for the cell's size, mostly for the ions' polarisation beyond it. The motion and its forces are only those within the cell. By the forces that set off that motion, the phonons' mean energy is 48 meV, and so the Huang–Rhys factor is 37. That makes the band 0.68 eV wide at half its height in the cold, and 0.79 eV at 300 K. The two states' parabolas cross 0.23 eV up, which is the classical barrier to capture without light. Any error in HSE06's gap passes into these energies. This capture is at the level (+1/0), 3.01 eV above the valence-band top and 0.89 eV below the conduction-band bottom. That isn't among the levels above, since the state at a charge of 0 misses being stable by 0.42 eV where it comes nearest. In that state the electron traps itself. 42% of its orbital is on one Ga, with 23% in all on two O and 9% on one F nearby. The Ga's 3 bonds to O, of 1.85 Å, lengthen by between 0.07 and 0.11 Å, and its bond to F, of 1.83 Å, lengthens by 0.28 Å. The Ga moves 0.31 Å relative to those neighbours.", "With the Fermi level at the valence-band top, the formation energy is 1.22 eV at a charge of 0. By these runs that charge is never stable.", "F₂ and O₂ are taken as no richer than at 1000 K and 1 bar, and all else is at 0 K. With the Fermi level less than 1.79 eV above the valence-band top, or less than 0.50 eV below the conduction-band bottom, its energy is below zero, so it would form until it had pushed the Fermi level back. No growth is in equilibrium with so unstable a crystal. Its own atoms' chemical potentials are on average 0.10 eV higher than those that are used, and one element's may be many times that, which would shift the formation energies, but not the levels.", "Only the nearest neighbours are listed, so longer bonds may be left out. HSE06 often makes so wide a gap too narrow, by a few tenths of an eV or, in the widest, by over 2 eV, so levels may lie further from one edge or both than is given, and one just inside the true gap may be missed. The edges' error also passes into the formation energies of charged states, and of those with a shallow or localised carrier."], "on_the_method": {"known_error": "Twenty donors' levels were 0.15 eV from measured ones on average, but the seven deeper than 0.1 eV were 0.4 off and the worst 1.4; formation energies were 0.5 eV off for Schottky and Frenkel pairs, nearly all in halides, and a like calculation of neutral oxygen vacancies was 0.8 eV off."}}, "run_times": {"this_property": ["Our DFT code, r²SCAN single point (24 atoms, 36 k-points): 19 s on 4 vCPUs (AMD EPYC).", "Our DFT code, HSE06 single point with band energies (24 atoms, 18 k-points, bands at 1 k-point): 94 s on 16 vCPUs (AMD EPYC).", "Our DFT code, r²SCAN single point with band energies (24 atoms, 64 k-points, bands at 4 k-points): 26 s on 4 vCPUs (AMD EPYC).", "Our DFT code, r²SCAN DFPT Γ-point phonons, permittivity and Born charges with their ground state (24 atoms, 36 k-points, further k-points of its own for the field's response): 2.2 min on 16 vCPUs (AMD EPYC).", "pydefect, finite-size charge corrections, 16 runs: 2 to 4 s each on 4 vCPUs, summing to 37 s.", "Its runs, timed or not, include those on the perfect crystal, and any on an element, but not those behind its hull of competing phases."]}}